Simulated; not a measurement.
{"film": "amorphous In–Ga–Zn oxide (In:Ga:Zn = 1:3:2)", "defect": "an oxygen vacancy", "method": "Plane-wave PAW DFT in VASP 6.6.1, with the potentials In_d, Ga_d_GW, Zn, O and H, at 450 eV, in a periodic amorphous cell of about 72 metal atoms, made self-consistent at the one k-point (¼, ¼, ¼). Each run begins with a rough one in PBEsol, which in a charged cell gives a BRMIX warning, as it starts from neutral atoms. Every run is a single point at a structure that r²SCAN relaxed in our DFT code, in a cell that a learned potential had quenched. A defect's structure is a minimum from a search about one site. It needn't be the lowest there, nor its charge the stable one. The cell has one defect for about 100 O, and a uniform background cancels any charge. Its O are matched to the perfect film's by the least movement, which also names any vacant site, and a distance from the defect is from the nearest of that site and its H. r²SCAN and LAK are meta-GGAs, and HSE06 is a screened hybrid. A quadrupole coupling, as NMR sees it, is C_Q = eQV_zz/h, where V_zz is the largest principal value in size of the electric field gradient at the nucleus, with the atoms at rest and no spin. η is that tensor's asymmetry, from 0 to 1, and near 1 the sign of C_Q means little. Q is 2.85783 for ²H, −25.58 for ¹⁷O, 772 for ¹¹⁵In, 107 for ⁷¹Ga and 122 for ⁶⁷Zn, in mb (Pyykkö, Mol. Phys. 116, 1328, 2018), the last good to 8%. The cores are frozen, so their polarisation is left out. The atoms described are any H, any hydroxyl's O, the nearest metal to any H on metal and, where electrons are trapped, the nearby metal or pair of metals whose spheres gain most s electrons in r²SCAN. Beside an H, those must also match the metals that hold the electrons in our DFT code. If that leaves no O or no metal, the most changed one is added, which is that within 4 Å whose 1s level the defect moves most, up or down. In, Ga and Zn count as bonded to O within 2.65, 2.35 and 2.5 Å, and to H within 2.45, 2.2 and 2.25, and H to O within 1.3.", "film's_making": "The film is modelled by 8 cubic, periodic and stoichiometric cells of 168 atoms, with no surface and no hydrogen of their own. A learned potential cooled each from a melt, at 10 K/ps from 1,900 to 700 K, at no pressure. r²SCAN relaxed the cells to zero pressure, though a cube keeps a shear stress of about 1 GPa, and aged them: it put a vacancy (neutral, and +2) or a proton at each O, or a hydride beside each metal atom, relaxed, undid that and relaxed again, and kept any form that was over 0.04 eV lower with no O–O or metal–metal bond. A wider search can still find lower ones. A sputtered or ALD film isn't made so, and its structure may differ.", "known_errors": "Against PySCF's r²SCAN with all electrons in 11 small molecules, the gradients at In, Ga and Zn were on average 10 to 12% too small with the usual potentials, and 2 to 4% with semicore ones, which free the next s and p shells. With either they were about 4% too small at O, and 3% too large at H. In four cells of amorphous InGaZnO₄, semicore potentials raised In's by 10%, Ga's by 9% and Zn's by 4%. No value here is corrected for that. In five defects' cells with the usual potentials, a cutoff of 600 eV or four k-points moved an element's in r²SCAN by under 1% on average. No larger cell was tried, and no second code has repeated a film.", "lab_check": "Against seven measured couplings of Zn, Ga and O in crystalline oxides and hydroxides, r²SCAN's median miss was 20%, which misses our bar of 15%, LAK's 20% and HSE06's 18%. r²SCAN's were 20 to 26% too small at three Ga, 43% at the one Zn, and up to 17% too large at three O. With semicore potentials, which we tried afterwards, its median miss was 18%. We found none at In or H, or in a film.", "series": "Quadrupole couplings: oxygen vacancies in amorphous In–Ga–Zn oxide (In:Ga:Zn = 1:3:2)", "cell": {"name": "cell 1, site 145", "atoms_with_no_defect": "In12 Ga36 Zn24 O96", "side_Å": 12.82, "film's_density_g/cm³": 5.48}, "charge": "0", "metals_about_the_vacant_site_in_the_perfect_film": "In2Ga", "atoms_within_4_Å_of_the_defect_or_described_below,_by_their_numbers_in_this_cell,_xyz_in_Å": "the vacant site: 0.00 0.00 0.00; Ga 39: 0.43 -0.25 -1.51; In 3: 1.39 0.15 0.98; In 10: -1.07 -1.78 0.80; O 81: -0.51 -0.20 2.16; O 126: -1.20 0.11 -2.31; Zn 56: -1.17 1.68 1.76; Ga 43: -2.48 0.54 -1.03; O 97: 1.18 -1.95 1.54; O 86: -2.28 1.74 0.28; O 111: 1.56 0.89 -2.40; O 143: 1.03 -1.91 -2.13; O 78: -2.87 -1.14 -0.34; O 76: 2.58 1.77 0.53; O 130: 0.36 2.80 2.06; O 104: -0.81 -3.47 -0.40; Ga 20: 0.70 -1.25 3.35; Zn 61: 1.40 3.36 0.55; O 149: 0.40 3.68 -1.04; O 92: 2.40 -0.04 3.02; Ga 42: 0.69 -3.62 -1.44; Zn 69: 3.38 1.06 -1.82", "about_this_form": ["A wider search in r²SCAN has since found a lower form at this site and charge."], "nuclei": [{"nucleus": "¹⁷O of atom 130", "is": "the most changed O within 4 Å", "neighbours_(and_how_many_O_each_metal_has)": "Ga at 1.83 Å (4 O), Zn at 1.92 Å (4 O), Zn at 1.92 Å (4 O)", "from_the_defect_Å": 3.5, "in_the_perfect_film": "Ga at 1.93 Å (4 O), Zn at 1.99 Å (4 O), Zn at 2.01 Å (4 O), In at 2.32 Å (5 O)", "moved_from_there_Å": 0.44, "in_the_perfect_film_in_r²SCAN": {"C_Q_MHz": -4.35, "η": 0.51}, "C_Q_MHz": {"r²SCAN": 4.88, "LAK": 4.43, "HSE06": 5.09}, "η": {"r²SCAN": 0.78, "LAK": 0.85, "HSE06": 0.76}}, {"nucleus": "¹¹⁵In of atom 3", "is": "a metal with a share of the trapped electrons", "neighbours": "O at 2.07, 2.18, 2.26 and 2.29 Å; nearest metal Ga at 2.70 Å", "from_the_defect_Å": 1.71, "in_the_perfect_film": "O at 2.06, 2.10, 2.12, 2.16 and 2.32 Å; nearest metal Zn at 2.96 Å", "moved_from_there_Å": 0.57, "s_electrons_gained_in_r²SCAN": 0.08, "in_the_perfect_film_in_r²SCAN": {"C_Q_MHz": 403, "η": 0.2}, "C_Q_MHz": {"r²SCAN": 386, "LAK": 389, "HSE06": 408}, "η": {"r²SCAN": 0.36, "LAK": 0.3, "HSE06": 0.34}}, {"nucleus": "⁷¹Ga of atom 39", "is": "a metal with a share of the trapped electrons", "neighbours": "O at 1.84, 1.85 and 1.87 Å; nearest metal In at 2.70 Å", "from_the_defect_Å": 1.59, "in_the_perfect_film": "O at 1.80, 1.82, 1.83 and 1.84 Å; nearest metal Ga at 3.04 Å", "moved_from_there_Å": 0.29, "s_electrons_gained_in_r²SCAN": 0.08, "in_the_perfect_film_in_r²SCAN": {"C_Q_MHz": 8.7, "η": 0.82}, "C_Q_MHz": {"r²SCAN": -7.8, "LAK": -9.5, "HSE06": -8.3}, "η": {"r²SCAN": 0.8, "LAK": 0.65, "HSE06": 0.78}}], "other_atoms_within_4_Å": {"columns": "the atom (and its neighbours), its distance from the defect in Å, C_Q in MHz in the perfect film in r²SCAN, the same here in r²SCAN, LAK and HSE06, and η here in r²SCAN", "rows": ["In 10 (5 O) 2.23 218 204 202 214 0.91", "O 81 (In2GaZn, was InGaZn2) 2.23 2.23 3.66 3.53 3.73 0.24", "O 126 (Ga2Zn) 2.61 4.38 4.39 4.08 4.58 0.45", "Zn 56 (4 O) 2.70 24.6 21.5 21.8 22.0 0.93", "Ga 43 (4 O) 2.74 23.0 20.5 20.5 21.2 0.77", "O 97 (In2GaZn, was InGaZn) 2.75 4.33 -1.42 -1.40 -1.41 0.80", "O 86 (GaZn2) 2.89 4.57 5.06 4.65 5.27 0.67", "O 111 (InGaZn) 3.00 3.48 3.49 3.22 3.68 0.46", "O 143 (Ga3) 3.05 5.32 4.92 4.57 5.16 0.02", "O 78 (InGa2) 3.11 5.79 6.05 5.69 6.27 0.40", "O 76 (InGaZn, was InGaZn2) 3.18 2.67 4.63 4.34 4.76 0.63", "O 104 (In2Ga) 3.59 5.35 5.42 4.98 5.69 0.21", "Ga 20 (5 O, was 4 O) 3.64 22.3 25.6 25.8 26.5 0.18", "Zn 61 (4 O) 3.68 16.9 -16.6 -16.7 -17.2 0.38", "O 149 (In2Zn) 3.84 -2.12 -2.37 -2.16 -2.51 0.62", "O 92 (InGa2Zn, was InGaZn) 3.86 5.11 3.36 -3.13 3.53 0.95", "Ga 42 (4 O) 3.95 19.4 18.1 18.2 18.8 0.33", "Zn 69 (4 O, was 5 O) 3.99 -20.7 -23.4 -23.8 -24.5 0.60"]}, "run_times": ["r²SCAN ground state, with core levels and field gradients, in VASP, 2 runs (167 to 168 atoms): 534 to 764 s each on 16 vCPUs (AMD EPYC, Intel Xeon).", "LAK ground state, with core levels and field gradients, in VASP (167 atoms): 677 s on 16 vCPUs (Intel Xeon).", "HSE06 ground state, with core levels and field gradients, in VASP (167 atoms): 4,065 s on 16 vCPUs (Intel Xeon)."]}